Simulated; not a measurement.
{"formula": "YNi4As2", "space_group": "P4_2/mnm", "property": "relaxed structure and formation energy", "method": {"name": "r²SCAN", "program": "dft", "known_error": "On compounds other than oxides and halides in our tests, it missed measured formation enthalpies by 0.06 eV per atom and volumes by 1.6% on average. Its competing phases and elements may have used any of our builds. Put on one zero, their energies agreed within 0.13 meV per atom in nine of ten, but about one magnetic run in fifty ended in another state."}, "notes": ["A learned potential took the relaxation's first steps, and DFT finished it. No distortion of lower symmetry was looked for, except any that an order of spins or orbitals brings, so the crystal may be unstable against one.", "The hull is built from a list of measured and predicted phases of these elements, in the same method. Most of those were relaxed by a learned potential and then loosely by DFT, which in a few left the potential's cell as it was.", "In our tests the cohesive energies of 22 transition metals missed by 0.4 eV per atom on average, and a compound carries its elements' errors in proportion.", "The states at the Fermi level are averaged over about 0.1 eV.", "The formation energy is relative to hcp Y (ferromagnetic in r²SCAN, unlike the real metal; the moments lower that metal by about 40 meV per Y atom), ferromagnetic fcc Ni and black As (not its usual form).", "Our list of phases has no other structure of this formula, so none was compared."], "values": {"formation_energy_eV_per_atom": -0.647, "energy_above_hull_meV_per_atom": 9, "cohesive_energy_eV_per_atom": 4.71, "band_gap_eV": 0.0, "states_at_fermi_level_per_eV_per_atom": 0.73, "unenhanced_sommerfeld_coefficient_mJ_per_K2_per_mol_of_atoms": 1.73, "density_g_per_cm3": 8.1, "volume_Å3_per_atom": 13.87, "magnetic_order": "none", "dimensions_of_bonding": 3, "is_polar": false, "nearest_neighbours_Å": {"Ni–As": 2.38, "Y–As": 2.87}, "neighbours": {"Y": "6 As (2 at 2.87 and 4 at 2.91 Å) and 12 Ni at 3.18 Å [YAs₆ octahedron, angles 80 to 100°]", "Ni": "3 As (2 at 2.38 and 1 at 2.39 Å), 6 Ni (1 at 2.55, 4 at 2.59 and 1 at 2.64 Å) and 3 Y at 3.18 Å", "As": "6 Ni (4 at 2.38 and 2 at 2.39 Å) and 3 Y (1 at 2.87 and 2 at 2.91 Å)"}, "shortest_distances_of_other_pairs_Å": {"Y–Y": 3.73}, "lowest_mixture_of_other_formulas": [{"formula": "Y6Ni20As13", "space_group": "P-6", "share_of_atoms": 0.796, "formation_energy_eV_per_atom": -0.731, "structure_is_by_analogy": true}, {"formula": "Ni", "share_of_atoms": 0.163}, {"formula": "YAs", "space_group": "Fm-3m", "share_of_atoms": 0.041, "formation_energy_eV_per_atom": -1.816, "structure_is_from": "the Materials Project"}], "energy_above_that_mixture_meV_per_atom": 9}, "structure": {"cell": {"a": 7.217, "c": 3.729}, "sites": [["Y", "2a", 0, 0, 0], ["Ni", "8i", 0.1539, 0.5872, 0], ["As", "4f", 0.2812, 0.2812, 0]], "relaxed_in": "r²SCAN", "before_relaxation": {"source": "a calculated one from the Materials Project", "space_group": "P4_2/mnm", "cell": {"a": 7.207, "c": 3.739}, "sites": [["Y", "2a", 0, 0, 0], ["Ni", "8i", 0.1531, 0.5883, 0], ["As", "4f", 0.2817, 0.2817, 0]]}}, "notes_on_the_results": {"notes": ["Through its 6 As, Y shares edges with 2 Y and 12 Ni, and corners with 8 Y (Y–As–Y 140°) and 12 Ni. Through its 3 As, Ni shares edges with 3 Y and 1 Ni, and corners with 3 Y and 13 Ni (Ni–As–Ni 66 to 148°).", "The relaxed crystal is itself among the listed phases, one from the Materials Project, and the Materials Project or the COD lists a sample in its space group.", "No lower state came from starting with parallel or opposed spins."]}, "run_times": {"relaxation_and_ground_state": ["r²SCAN single point, 12 runs (14 atoms): from 11 s (48 k-points, spin-polarised) to 39 s (160 k-points, spin-polarised, light settings) on 4 vCPUs (AMD EPYC), summing to 4.4 min.", "r²SCAN single point (28 atoms, 96 k-points, spin-polarised, light settings): 32 s on 16 vCPUs (AMD EPYC).", "r²SCAN relaxation (14 atoms, 192 k-points, 5 steps): 11 s on 16 vCPUs (AMD EPYC).", "r²SCAN single point with band energies (14 atoms, 224 k-points, bands at 138 k-points): 13 s on 16 vCPUs (AMD EPYC).", "Together these used 32 vCPU-minutes."]}}